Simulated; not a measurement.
{"formula": "Rb2BaSnSe4", "space_group": "I-42m", "property": "Mössbauer parameters", "of": {"nucleus": "119Sn"}, "method": {"name": "r²SCAN+rVV10", "program": "dft", "known_error": "In our tests its isomer shifts missed 27 measured ones by 0.12 mm/s on average, and its splittings were typically a quarter off, and too large for tin(II)."}, "notes": ["The parameters are for atoms at rest. Velocities are for the γ ray of 23.87 keV. The splitting has the sign of eQVzz, for the excited level's tabulated quadrupole moment Q of −132 mb (Stone, IAEA, INDC(NDS)-0833, 2021).", "The isomer shift is against CaSnO₃ or SnO₂, from the density at the nucleus by a straight line that is fitted to the measured shifts of 27 sites. How well it ranks similar crystals hasn't been tested.", "Spin–orbit coupling is left out, which can move the gradients at and beside Sn. In our tests it moved some heavy elements' by next to nothing, and Bi's in Bi₂Se₃ by over half.", "The remaining notes are on the crystal's structure and ground state.", "The gap in r²SCAN+rVV10 is typically 20 to 30% too narrow, by our tests."], "structure": {"cell": {"a": 8.153, "c": 7.858}, "sites": [["Rb", "4c", 0, 0.5, 0], ["Ba", "2a", 0, 0, 0], ["Sn", "2b", 0, 0, 0.5], ["Se", "8i", 0.1805, 0.1805, 0.3091]], "relaxed_in": "r²SCAN+rVV10", "starting_structure": "a calculated one, made by putting other elements into a structure from the Materials Project or the Crystallography Open Database and relaxing it with the learned potential PET-OMat"}, "values": {"sites": {"Sn": {"isomer_shift_mm_per_s": 1.51, "quadrupole_splitting_mm_per_s": 0.05, "Vzz_1e21_V_per_m2": -0.55, "asymmetry": 0, "Vzz_axis": "along c"}}}, "ground_state": {"method": "r²SCAN+rVV10", "program": "dft", "energy_above_hull_meV_per_atom": 10, "magnetic_order": "none"}, "notes_on_the_results": {"notes": ["By Löwdin's projections, Sn's valence shell holds 1.23 s and 2.10 p electrons, of which the p orbital along the axis of Vzz holds 0.69 electrons, and the two across it 0.71 each on average. These counts move charge from anions to cations, so they compare only between sites with like neighbours, and to about 0.03 electron. In our tests an imbalance of under 0.2 electron followed the gradient poorly. In a few test crystals an s electron was worth about +3.6 mm/s of shift, and a p electron −0.4."]}, "run_times": {"this_property": ["r²SCAN+rVV10 single point with electric field gradients (8 atoms, 192 k-points): 41 s on 4 vCPUs (Intel Xeon).", "r²SCAN+rVV10 single point (8 atoms, 192 k-points): 48 s on 4 vCPUs (Intel Xeon).", "Together these used 5.9 vCPU-minutes."]}}